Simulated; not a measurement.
{"formula": "La2US5", "space_group": "Pnma", "property": "Bader charges", "method": {"name": "r²SCAN, with Bader's analysis of the density", "program": "our DFT code", "known_error": "In our tests on over 100 crystals, our DFT code's and VASP's mean charges of an element differed by 0.01 e in the median, and by about 0.3 e at most, in perchlorates, where our DFT code's match a calculation with all the electrons."}, "notes": ["Sites are numbered by element in the order of the structure's list, and are given only where an element's atoms differ by 0.05 e or more.", "A Bader charge is not an oxidation state: in a salt it's usually smaller, and in an alloy it also counts how the atoms share the space.", "Our own script averages the atoms' charges, and gives any maximum of the density on a bond between two like atoms of a non-metal or metalloid to those atoms.", "The values leave out spin–orbit coupling.", "The remaining notes are on the crystal's structure and ground state.", "A partly filled 5f shell has several states in r²SCAN, and a calculation can end in one that is up to 0.1 eV per atom above the lowest, with another gap and another ranking of the magnetic orders.", "The ground state's moments on uranium are the spins alone, without the orbital moments that spin–orbit coupling brings. The real moments on uranium, and their order, may be quite different, or they may vanish.", "r²SCAN puts the filled 5f levels of uranium too high and the empty ones too low, so the real gap may be much wider than r²SCAN's.", "The ground state's band edges weren't searched for again with spin–orbit coupling, so its gap with that may be too wide. The ground state's two gaps alone don't show whether spin–orbit coupling has inverted the bands.", "With spin–orbit coupling a gap in r²SCAN is usually too narrow, unless the bands are inverted, so it needn't be nearer the real one than the gap without.", "r²SCAN can choose the wrong magnetic order, or give one to a crystal that really has none."], "caution": "The crystal's structure or ground state is in some doubt; see the notes after the results.", "structure": {"cell": {"a": 11.993, "b": 8.299, "c": 7.601}, "sites": [["La", "8d", 0.1753, 0.0015, 0.0288], ["U", "4c", 0.0094, 0.25, 0.5688], ["S", "4c", 0.0015, 0.25, 0.9533], ["S", "4c", 0.1876, 0.25, 0.3367], ["S", "4c", 0.2872, 0.25, 0.8099], ["S", "8d", 0.092, 0.5385, 0.6635]], "relaxed_in": "r²SCAN", "starting_structure": "a calculated one from the Materials Project"}, "values": {"mean_charges_e": {"La": 1.93, "U": 2.14, "S": -1.2}, "charges_of_unlike_sites_e": {"S1": -1.24, "S2": -1.23, "S3": -1.25, "S4": -1.14}, "mean_basin_volumes_Å3": {"La": 20.5, "U": 19.0, "S": 25.8}}, "ground_state": {"method": "r²SCAN", "program": "our DFT code", "energy_above_hull_meV_per_atom": 0, "magnetic_order": "ferromagnetic", "kind_of_order_is_decided_in_this_method": false}, "notes_on_the_results": {"notes": ["The remaining notes are on the crystal's structure and ground state.", "The magnetic order is undecided, since the lowest states are too close to rank with confidence.", "The gap depends on the order: in r²SCAN and on the same k-points, another state, with opposed spins and no net moment, has a gap that is 0.11 eV wider."]}, "run_times": {"this_property": ["Our DFT code, r²SCAN single point with Bader charges (32 atoms, 72 k-points, spin-polarised): 6.8 min on 16 vCPUs (Intel Xeon)."]}}